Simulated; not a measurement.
{"step": "CHCO* → CH* + CO*", "face": "Ir(111)", "about": "Part of a network of reactions for the thermal atomic layer deposition of Ir on itself. The slab was cut from the crystal at rev-vdW-DF2's lattice (a = 3.859 Å), and is 11.1 Å thick, with its lowest 67% of atoms held. In rev-vdW-DF2's tests of this slab with Cl, CO and an adatom, a finer k-mesh than the energies' moved an energy of adsorption by up to 0.02 eV (1.0%), a wider cell (where the site was the same) by 0.05 eV (2.3%), and more held layers by 0.06 eV (2.9%), where the percentages are of those energies' mean size.", "method": "Plane-wave PAW DFT in our DFT code. rev-vdW-DF2 made the structures and vibrations, from starts that learned potentials proposed, and r²SCAN+rVV10, optB88-vdW and RPBE are single points on those structures. optB88-vdW is close kin to rev-vdW-DF2, so their agreement shows little, and RPBE has no dispersion, so it binds large fragments too weakly. A star marks what is adsorbed. Each fragment is alone in its cell on a clean face, where a film that grows is crowded and rough. Energies are electronic, with no zero-point energy unless they say so. The slab is Ir96, with its lowest 64 atoms held, in a cell of 1.03 nm² by 27.5 Å, with a dipole correction. Its k-mesh is 2×2 shifted for structures and 3×3 shifted for energies, which are extrapolated from a Gaussian smearing of 0.2 eV. Each energy had a search for lower electronic states. rev-vdW-DF2's also tested for a magnet, and the other methods have spin only where it found one. Wavenumbers are with the slab held still, so by the reduced mass the stretch of a bond to one of its atoms is too low, by up to about half where that atom is much the lighter. Reactants and products are each at their lowest found, and apart, from runs that aren't among those timed here. Atoms count as bonded within 1.22 times the sum of their covalent radii plus 0.1 Å, and hollows of different stacking aren't told apart.", "search": "The learned potential PET-MAD began 18 scans and 40 guesses with the bonds half made, and refined the lowest, which it also tried at 24 other places. DFT tried 3 of the lowest paths, and a lower one may exist. Moves between sites and conformers are taken to be faster than the step. One calculator jumped between all these structures, which is the likely cause of any warning on its trajectory's energy.", "known_errors": ["Against 15 barriers of small molecules on Ru, Rh, Ir and NiAl, derived from measurements (three are those of functionals that match molecular beams, one of them RPBE), the mean absolute error was 0.41 eV (46% of the mean size) in rev-vdW-DF2, 0.50 (55%) in r²SCAN+rVV10, 0.35 (39%) in optB88-vdW and 0.16 (18%) in RPBE. On average rev-vdW-DF2 put the 7 from the gas 0.56 eV (77%) too low, the 5 splittings on the surface 0.29 eV (31%) too low and the 3 recombinations 0.28 eV (22%) too high. In rev-vdW-DF2, 29 differences between them of over 0.2 eV (0.87 on average) were 58% off, and 86% had the right sign. So rev-vdW-DF2 missed our pass mark (0.2 eV and 25%, with differences under 50% off and 85% right in sign). RPBE met it. Trends between faces are barely tested. No measured case had a halogen, a precursor or a large ligand, or was on Mo or a silicide.", "A random 162 steps were searched again on PET-MAD alone, about three times as hard and from another seed. In rev-vdW-DF2 its top was over 0.1 eV lower (about 14% of a typical barrier) in 24, and that much higher in 11. Only 10 of the lower ones were converged saddles that lead to the products, and those were at most 0.5 eV lower.", "As a test of the program alone, VASP made r²SCAN+rVV10 single points on the same structures for 1099 steps of smaller fragments without spin. Its barriers differed from our DFT code's by a mean 0.004 eV (0.6% of their mean size), and by at most 0.03."], "outcome": "The top is a saddle that was converged on DFT's forces, with a negative curvature along its mode. DFT relaxations from its two sides gave the structures before and after it. Those could stop at 0.05 eV/Å, so either may be a shelf and no true minimum.", "top_above_the_reactants_eV": {"rev-vdW-DF2": 0.41, "r²SCAN+rVV10": 0.37, "optB88-vdW": 0.44, "RPBE": 0.39, "range": "0.07 eV, 17% of their mean size (0.07 eV without RPBE)"}, "reaction_energy_eV": {"rev-vdW-DF2": -1.31, "r²SCAN+rVV10": -1.49, "optB88-vdW": -1.3, "RPBE": -1.37, "range": "0.19 eV, 14% of their mean size (0.19 eV without RPBE)", "signs": "agree"}, "rates": {"about": "By transition-state theory, at kT/h over the highest in free energy of the top and the two sides, with no tunnelling, diffusion or count of equivalent paths. Where two fragments meet, a constant is per site, and is to be multiplied by both coverages. The adsorbate's atoms vibrate harmonically on a rigid slab, with imaginary modes and those under 50 cm⁻¹ raised to that, which understates the entropy of what is loosely bound.", "°C": [200, 300, 400], "forward": {"rev-vdW-DF2_zero_point_change_to_the_top_eV": -0.07, "rev-vdW-DF2_prefactor_over_the_top_at_300_°C_per_s": "1.4e+13", "log10_rate_constant_per_s": {"rev-vdW-DF2": [9.4, 10.1, 10.6], "r²SCAN+rVV10": [9.9, 10.5, 10.9], "optB88-vdW": [9.2, 9.9, 10.4], "RPBE": [9.6, 10.3, 10.8], "range": [0.7, 0.6, 0.5], "range_without_RPBE": [0.7, 0.6, 0.5]}}, "backward": {"rev-vdW-DF2_zero_point_change_to_the_top_eV": -0.04, "rev-vdW-DF2_prefactor_over_the_top_at_300_°C_per_s": "5.3e+12", "log10_rate_constant_per_s": {"rev-vdW-DF2": [-5.1, -2.0, 0.2], "r²SCAN+rVV10": [-6.7, -3.3, -0.9], "optB88-vdW": [-5.3, -2.1, 0.1], "RPBE": [-5.6, -2.4, -0.1], "range": [1.6, 1.3, 1.1], "range_without_RPBE": [1.6, 1.3, 1.1]}}}, "in_rev-vdW-DF2": {"apart": {"CHCO*": "C to 2 Ir; C to 1 Ir", "CH*": "C to 3 Ir", "CO*": "C to 1 Ir"}, "along_the_path": {"before": {"eV_against_the_top_on_the_structures_mesh": -0.39, "parting_C1–C3_Å": 1.46, "bonded": "C to 2 Ir; C to 1 Ir"}, "top": {"eV_against_the_top_on_the_structures_mesh": 0.0, "parting_C1–C3_Å": 1.66, "bonded": "C to 3 Ir; C to 1 Ir"}, "after": {"eV_against_the_top_on_the_structures_mesh": -1.2, "parting_C1–C3_Å": 2.71, "bonded": "C to 3 Ir; C to 1 Ir"}}, "at_the_top": {"bonds_to_the_slab_Å": {"C1–Ir(s)": [2.05, 2.06, 2.35], "C3–Ir(s)": [1.93]}, "own_bonds_Å": {"C1–H2": 1.1, "C1–C3": 1.66, "C3–O4": 1.18}, "bader_charge_e": -0.37, "bader_charges_e": {"C1": -0.36, "H2": 0.13, "C3": 0.92, "O4": -1.05}, "work_function_eV": {"clean": 5.75, "with_it": 5.77}, "d_band_centre_of_the_bonded_atoms_when_clean_eV": -2.13, "largest_move_of_a_slab_atom_Å": 0.19, "wavenumbers_cm-1": "428i 25 167 332 367 452 453 604 637 967 1818 2947", "structure_Å": "C1 0.00 0.00 1.51; H2 0.01 0.55 2.46; C3 0.00 -1.57 2.06; O4 0.00 -1.94 3.18; Ir(s) 0.01 -1.92 0.15; Ir(s) -1.38 0.56 0.10; Ir(s) 1.38 0.56 0.09"}}, "run_times": ["a search for a fragment's poses with the learned potential PET-MAD (100 atoms): 321 s on 16 vCPUs (AMD EPYC).", "a search for a step's saddles with the learned potential PET-MAD (100 atoms): 781 s on 16 vCPUs (AMD EPYC).", "rev-vdW-DF2 search for a saddle and its ends in our DFT code, with the learned potential PET-MAD choosing the steps (100 atoms): 1,627 s on 16 vCPUs (Intel Xeon).", "rev-vdW-DF2 relaxation of a slab in our DFT code (96 atoms): 58 s on 16 vCPUs (AMD EPYC).", "rev-vdW-DF2 single point on a slab in our DFT code, with a search for lower electronic states, 3 runs (96 to 100 atoms): 30 to 457 s each on 16 vCPUs (AMD EPYC).", "r²SCAN+rVV10 single point on a slab in our DFT code, with a search for lower electronic states, 2 runs (96 to 100 atoms): 203 to 206 s each on 16 vCPUs (AMD EPYC).", "optB88-vdW single point on a slab in our DFT code, with a search for lower electronic states, 2 runs (96 to 100 atoms): 52 to 59 s each on 16 vCPUs (AMD EPYC).", "RPBE single point on a slab in our DFT code, with a search for lower electronic states, 2 runs (96 to 100 atoms): 39 to 52 s each on 16 vCPUs (AMD EPYC).", "rev-vdW-DF2 force constants of an adsorbate by finite differences in our DFT code (100 atoms): 511 s on 16 vCPUs (AMD EPYC)."]}